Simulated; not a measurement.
{"formula": "Sn(BF4)I", "space_group": "C2/m", "property": "orbital make-up of the electronic states", "method": {"name": "r²SCAN+rVV10, with Löwdin's projections of the states", "program": "our DFT code", "known_error": "In our tests on 61 crystals, our DFT code and VASP agreed within 0.05 eV on a centre and 1 point on a share nine times in ten, but another choice of orbitals often changes a share by 10 to 60% of itself, and typically moves a centre by 0.1 eV, or by 0.3 for an early metal's d and 0.7 for a metal's p."}, "notes": ["Our DFT code projects the states on free atoms' orbitals, made orthogonal by Löwdin's method, and our own script averages over energy, so counts and shares are approximate.", "A shell's centre is the mean energy of the middle 80% of its filled states, over all its element's atoms, and its marks are the means around their 10% and 90% points. Its count includes its share of the bonds, so a formally empty shell has one too.", "Energies are from the valence-band top, and states are counted down to −12 eV, or −17 for Sn 5s. A shell may have gaps between its marks, so its centre is a mean and needn't be a level. Weight in a distant band can pull a mark far out, and the centre too.", "The shares of the highest filled and the lowest empty state are means over any states that are degenerate with them. Those within 0.3 eV can differ, since a flatter band nearby can outweigh that state.", "The rest of the states lies in shells that aren't named, such as most elements' outer s, or in no orbital, as between the atoms.", "These states are calculated without spin–orbit coupling, which would split I 5p and Sn 5p.", "The remaining notes are on the crystal's structure and ground state.", "The gap of a halide in r²SCAN+rVV10 is typically 25 to 35% too narrow, by our tests.", "With spin–orbit coupling a gap in r²SCAN+rVV10 is usually too narrow, so it needn't be nearer the real one than the gap without."], "caution": "Some of these results are doubtful; see the notes after them.", "values": {"filled_shells": {"Sn 5s": {"electrons_per_atom": 1.9, "centre_eV": -4.35, "lower_mark_eV": -8.4, "upper_mark_eV": -0.5}, "Sn 5p": {"electrons_per_atom": 1.2, "centre_eV": -2.99, "lower_mark_eV": -10.2, "upper_mark_eV": -0.3}, "B 2p": {"electrons_per_atom": 0.8, "centre_eV": -7.01, "lower_mark_eV": -7.7, "upper_mark_eV": -5.0}, "I 5p": {"electrons_per_atom": 5.1, "centre_eV": -1.13, "lower_mark_eV": -3.7, "upper_mark_eV": -0.3}, "F 2p": {"electrons_per_atom": 5.5, "centre_eV": -4.86, "lower_mark_eV": -7.9, "upper_mark_eV": -3.1}}, "shares_within_0.3_eV_of_the_valence_band_top_percent": {"I 5p": 59, "Sn 5s": 19, "Sn 5p": 17, "F 2p": 4, "the rest": 1}, "shares_within_0.3_eV_of_the_conduction_band_bottom_percent": {"Sn 5p": 78, "I 5p": 7, "F 2p": 3, "B 2p": 1, "Sn 5s": 1, "the rest": 10}, "shares_of_the_highest_filled_state_percent": {"I 5p": 64, "Sn 5s": 17, "Sn 5p": 15, "F 2p": 3, "the rest": 1}, "shares_of_the_lowest_empty_state_percent": {"Sn 5p": 81, "I 5p": 3, "F 2p": 2, "B 2p": 1, "the rest": 12}}, "structure": {"cell": {"a": 11.253, "b": 7.019, "c": 7.728, "beta": 114.39}, "sites": [["Sn", "4i", 0.2059, 0, 0.1816], ["B", "4i", 0.3635, 0, 0.7588], ["I", "4i", 0.0368, 0, 0.766], ["F", "4i", 0.2716, 0, 0.5706], ["F", "4i", 0.488, 0, 0.7728], ["F", "8j", 0.1597, 0.338, 0.1467]], "relaxed_in": "r²SCAN+rVV10", "starting_structure": "a calculated one from the Alexandria database"}, "ground_state": {"method": "r²SCAN+rVV10", "program": "our DFT code", "energy_above_hull_meV_per_atom": 31, "magnetic_order": "none"}, "notes_on_the_results": {"notes": ["What a shell has below the lowest energy that is counted, as in the 2s bands of N, O and F, is left out, so its count can be short. That limit may run through a band here, so the marks and centres of Sn 5p may depend on it."]}, "run_times": {"this_property": ["Our DFT code, r²SCAN+rVV10 single point with density of states (14 atoms, 100 k-points, 800-point k-mesh for the density of states): 46 s on 16 vCPUs (Intel Xeon)."]}}